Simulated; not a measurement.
{"film": "amorphous In–Ga oxide (In:Ga = 1:5)", "defect": "one Cl in place of an O", "series": "Cl atoms in place of O in amorphous In–Ga oxide (In:Ga = 1:5), from site to site", "method": "Plane-wave PAW DFT in our DFT code, at the one k-point (¼, ¼, ¼) and at the film's own fixed lattice. r²SCAN found the structures, with the middle of a smooth cutoff at 330 eV in the searches and then at 540 eV. HSE06, DD-PBE0 and HISS are single points at those structures, at 510 eV. DD-PBE0 has 1/ε∞ = 0.298 of exact exchange, by the film's calculated ε∞, and HISS is a double range-separated hybrid. An even number of electrons was relaxed without spin, and then tested for a lower magnetic state in r²SCAN, but not in the hybrids. \"HSE06, relaxed\" is no single point, but has each structure converged again in HSE06. At each charge DFT relaxed starting structures about the site. Where a first round of those gave a form of the wanted sort, with an even number of electrons, a learned potential proposed more. The lowest form of that sort was taken, which needn't be the lowest in the cell. Where hops were searched, it then settled, step by step, into any lower minimum that it reaches with its charge kept, either over less than 0.2 eV or, if that minimum is no hop away, by a way no higher than its lowest hop. The film wasn't annealed about it. At +1 it's the ion Cl⁻ at the chosen O's site, or within 2.5 Å of it. At −1, r²SCAN searched for a form that traps two further electrons on metals, of which one lies within 4.2 Å of that site or of the ion. Where there is none, or the level (+1/−1) lies over the conduction edge, it's a shallow donor as far as this search shows, and any such trap is at most metastable. Its starts had the ion at or beside its site, so that form and level are for an ion that has had no time to diffuse away. Parting into a neutral vacancy and a distant ion is often lower, and is estimated apart, where both were calculated. That adds the vacancy's formation energy to that of the added ion that is its cell's lowest in r²SCAN, with no interaction or barrier. Charge 0 wasn't searched, since all three traps of one electron that we tested gave it to the band in a larger cell. A formation energy has the Fermi level at the same method's conduction edge, counts Cl from ½Cl₂ and O from ½O₂ at rest, and has Kumagai and Oba's correction for a charge's images. A level (q/q′) is the Fermi level at which those charges' lowest forms tie. Unless they say otherwise, levels are counted from the same method's conduction edge in the perfect cell, with its atoms at rest, so a positive one is in the band. The valence edge is that cell's highest filled level, and a level under it means that the holes would rather be in the band. Two charges' forms may lie at different places, and what is calculated from both then includes the energy of that move. The edges are from a 2×2×2 mesh through Γ. Electrons that spread over more than a quarter of the atoms are the band's, and give no value. Atoms' charges and spins, lengths and harmonic wavenumbers are r²SCAN's, the last with all but the defect's own atoms held. A free energy adds the ideal gases, those atoms' modes and an O₂'s spin states, less the chosen O's three modes for each O of the film that those atoms include or replace, and no other change in the film's vibrations or edges. To see whether the glass itself had relaxed, each of r²SCAN's forms was undone and relaxed, which can miss a gain. A form one hop away wasn't, and may include one. It's the end of a hop that was recorded, and others may end lower. In, Ga and Zn count as bonded to O, F or N within 2.65, 2.35 and 2.5 Å, and to Cl within 0.35 more. Two anions are bonded within 2.1 Å, or 2.3 with Cl. A metal's count of O leaves out an added O₂. Its bond to O is broken or made if it passes that length by 0.15 Å on both sides. Coordinates are in Å from the middle of the defect's anions, or from the O that has most of a lone hole, as are a form's distances to the chosen site and to other forms. The film's change leaves out any atom that is added or taken out, with its bonds.", "film's_making": "The film is modelled by 8 cubic, periodic and stoichiometric cells of 180 atoms, with no surface and no hydrogen of their own. A learned potential cooled each from a melt, at 10 K/ps from 1,900 to 700 K, at no pressure. r²SCAN relaxed the cells to zero pressure, though a cube keeps a shear stress of about 1 GPa, and aged them: it put a vacancy (neutral, and +2) or a proton at each O, or a hydride beside each metal atom, relaxed, undid that and relaxed again, and kept any form that was over 0.04 eV lower with no O–O or metal–metal bond. A wider search can still find lower ones. A sputtered or ALD film isn't made so, and its structure may differ.", "known_errors": "At 30 sites of ten such defects in three compositions, r²SCAN's search was repeated with up to twice the starts and other random shakes. Of their 55 forms, 51 kept their energy within 0.05 eV. The other four differed by 0.3 to 0.5 eV (20 to 35% of r²SCAN's mean gap), two each way, so a search can miss a lower form. The two that fell were among the five traps beside F or Cl, so the level (+1/−1) may well be too high, there by 0.15 eV. In cells four times as large, relaxed again in r²SCAN at the lower cutoff and with no new search, 55 formation energies moved by 0.13 eV, and 39 levels by 0.12 (root mean squares; both about 9% of that gap). Those of charged added O, of two holes and of two trapped electrons moved by up to 0.5. At the same structures, 16 r²SCAN levels differed in VASP by 0.04 eV, and 47 formation energies by 0.08 (root mean squares; 3 and 6% of that gap). At 15 sites this defect's formation energy at +1 was higher there, by 0.13 eV (9%) on average, for a reason that we haven't traced. From each method's conduction edge, 27 two-electron levels of added O, and of N, F or Cl in an O's place, lay on average 0.60 eV higher in r²SCAN than in the RPA with G₀W₀'s edge, and 0.42 higher in HSE06 (20 and 14% of G₀W₀'s gap). DD-PBE0's and HISS's differed from the RPA's by 2 and 4% of it (root mean squares).", "lab_check": "No energy or level of this defect in an amorphous film was compared with a measurement, so those and their trends with composition are unchecked. In crystals, the enthalpies of making ZnCl₂, GaCl₃ and InCl₃ from their metals' oxides and Cl₂, with O₂ given off, were compared with measured ones, at 298 K and with r²SCAN's harmonic modes. HSE06's were 0.06 eV off for each Cl (a root mean square; 25% of these small enthalpies), within our bar of 0.2 eV, r²SCAN's 28%, DD-PBE0's 24% and HISS's 9%. HSE06's changes between metals were off by 12% of the measured changes, within our bar of 50%. None has dispersion, which would lower these open crystals, so errors may cancel there. HSE06's gap of amorphous InGaZnO₄ is 21% under measured ones, and DD-PBE0's and HISS's are 8 to 9% over.", "cell": {"atoms": "In12 Ga60 O108", "side_Å": 12.98, "film's_density_g/cm³": 5.5}, "site": "cell 2, site 98 (Ga3), an O that was chosen at random, apart from its cell's others", "that_O_in_the_perfect_film": {"its_metals_(and_how_many_O_each_has)": "Ga at 1.87 Å (4 O), Ga at 1.91 Å (5 O), Ga at 1.92 Å (5 O)", "Bader_charge_e": -1.3, "electron's_potential_energy_over_the_mean_at_O_eV": -0.03, "atoms_within_3.5_Å_of_it_xyz": "O 0.00 0.00 0.00; Ga -1.04 -0.68 1.39; Ga 0.87 1.69 0.13; Ga -0.46 -0.93 -1.62; O -2.53 0.37 0.65; O 0.15 -2.57 -0.74; O 2.57 0.75 0.36; O -1.26 0.65 -2.30; O -0.72 2.92 -0.13; O -0.34 -0.19 3.01; O 0.89 2.30 1.94; Ga -2.16 2.17 0.83; O 1.46 1.25 -2.55; O -1.19 -2.50 1.71; O 0.88 -1.36 -2.87; Ga 1.98 -2.69 -1.05"}, "cell's_gap_eV": {"r²SCAN": 2.07, "HSE06": 3.18, "DD-PBE0": 4.38, "HISS": 4.22, "HSE06, relaxed": 3.21}, "calculated_static_permittivity_in_the_correction": 11.8, "charges": [{"charge": "+1", "starting_structures": "23", "it_is": "a chloride ion", "its_anions": [{"atom": "Cl", "its_metals_(and_how_many_O_each_has)": "Ga at 2.35 Å (5 O), Ga at 2.49 Å (4 O), Ga at 2.57 Å (4 O)", "Bader_charge_e": -0.64}], "from_the_chosen_site_Å": 0.34, "film's_change": {"furthest_move": "Ga by 1.07 Å", "move_over_0.5_Å": "3 Ga and 4 O", "bonds_broken": "1 In–O and 2 Ga–O", "bonds_made": "1 In–O and 4 Ga–O"}, "atoms_within_3.5_Å_xyz": "Cl 0.00 0.00 0.00; Ga 0.83 2.19 -0.10; Ga -1.75 -0.50 1.70; Ga -0.78 -0.98 -2.25; O -0.09 -2.42 -1.28; O 2.48 1.26 0.36; O -2.72 0.68 0.50; O -0.42 -0.07 3.00; O 1.21 1.73 -2.22; O -1.56 0.72 -2.54; O -1.37 -2.33 1.61; O 0.57 2.64 1.77; Ga 1.79 -2.52 -1.23; O -0.88 3.20 -0.33; O 0.65 -0.55 -3.30; Ga -2.29 2.46 0.69", "its_own_atoms'_wavenumbers_cm⁻¹": [283, 223, 179], "formation_energy_eV": {"r²SCAN": 1.76, "HSE06": 2.14, "DD-PBE0": 2.65, "HISS": 2.74, "HSE06, relaxed": 2.15}, "of_which_the_images'_correction_in_r²SCAN_eV": 0.09, "to_add_for_a_free_energy_eV": {"against": "1 bar of Cl₂ and 0.2 bar of O₂"}}, {"charge": "−1", "starting_structures": "48, of which 30 shared their charge with a band, or had no bond to hold it", "it_is": "a chloride ion, with two electrons trapped near it", "its_anions": [{"atom": "Cl", "its_metals_(and_how_many_O_each_has)": "Ga at 2.32 Å (4 O), Ga at 2.32 Å (4 O)", "Bader_charge_e": -0.63}], "trapped_electrons": {"of_the_highest_filled_level": "Ga with 3 O has 25% (and gains 0.73 e), Ga with 4 O has 15% (and gains 0.36 e)", "closest_of_those_metals": "Ga–Ga at 2.66 Å, against 3.12 in the perfect film"}, "from_the_chosen_site_Å": 0.37, "film's_change": {"furthest_move": "O by 1.34 Å", "move_over_0.5_Å": "2 O and 1 Ga", "bonds_broken": "1 In–O and 1 Ga–O", "bonds_made": "3 Ga–O"}, "atoms_within_3.5_Å_xyz": "Cl 0.00 0.00 0.00; Ga 0.59 2.22 0.28; Ga -0.94 -0.87 -1.93; O 2.27 1.21 0.65; O -0.24 -2.48 -1.06; Ga -1.83 -0.24 2.00; O -1.56 0.72 -2.54; Ga 1.63 -2.53 -1.03; O 1.18 1.49 -2.56; O -1.51 -2.23 1.81; O -1.04 3.14 -0.07; O -3.12 1.06 -0.52; O -0.42 -0.13 3.31; O 0.50 -1.12 -3.11; Ga -2.48 2.11 0.91; O 0.51 2.68 2.07", "its_own_atoms'_wavenumbers_cm⁻¹": [324, 205, 176], "trapped_electrons'_Kohn–Sham_level_from_the_conduction_edge_eV": {"r²SCAN": -0.26, "HSE06": -0.83, "DD-PBE0": -1.84, "HISS": -1.36, "HSE06, relaxed": -0.96}, "formation_energy_eV": {"r²SCAN": 4.27, "HSE06": 4.2, "DD-PBE0": 3.75, "HISS": 4.18, "HSE06, relaxed": 4.16}, "of_which_the_images'_correction_in_r²SCAN_eV": 0.13, "to_add_for_a_free_energy_eV": {"against": "1 bar of Cl₂ and 0.2 bar of O₂", "100 °C": -0.04}}], "between_the_charges'_forms_in_r²SCAN_Å": {"+1 and −1": 0.2}, "levels_from_the_conduction_edge_eV": {"(+1/−1)": {"r²SCAN": 1.26, "HSE06": 1.03, "DD-PBE0": 0.55, "HISS": 0.72, "HSE06, relaxed": 1.01}}, "stablest_of_these_charges_at_the_conduction_edge,_before_any_hop": {"r²SCAN": "+1", "HSE06": "+1", "DD-PBE0": "+1", "HISS": "+1", "HSE06, relaxed": "+1"}, "those_methods_agree_on_it": true, "formation_energy_of_this_site's_bare_vacancy,_before_any_settling_elsewhere,_by_charge_eV": {"+2": {"r²SCAN": 3.0, "HSE06": 3.3, "DD-PBE0": 4.38, "HISS": 4.48, "HSE06, relaxed": 3.33}, "0": {"r²SCAN": 3.93, "HSE06": 3.81, "DD-PBE0": 3.95, "HISS": 4.3, "HSE06, relaxed": 3.81}}, "energy_of_filling_it_from_½Cl₂,_with_electrons_at_the_conduction_edge_eV": {"from charge 0 to +1": {"r²SCAN": -2.17, "HSE06": -1.67, "DD-PBE0": -1.29, "HISS": -1.56, "HSE06, relaxed": -1.66}, "from charge +2 to +1": {"r²SCAN": -1.23, "HSE06": -1.15, "DD-PBE0": -1.73, "HISS": -1.74, "HSE06, relaxed": -1.18}}, "if_it_parts_into_that_vacancy_and_a_distant_ion": {"added_ions_compared_in_this_cell": 1, "formation_energy_of_the_lowest_at_−1_eV": {"r²SCAN": -1.16, "HSE06": -1.09, "DD-PBE0": -1.71, "HISS": -1.79, "HSE06, relaxed": -1.13}, "its_sum_with_the_neutral_vacancy's_eV": {"r²SCAN": 2.77, "HSE06": 2.72, "DD-PBE0": 2.24, "HISS": 2.51, "HSE06, relaxed": 2.67}, "that_sum_over_the_searched_form_at_−1_eV": {"r²SCAN": -1.5, "HSE06": -1.48, "DD-PBE0": -1.51, "HISS": -1.66, "HSE06, relaxed": -1.48}, "level_(+1/−1)_with_that_sum,_from_the_conduction_edge_eV": {"r²SCAN": 0.5, "HSE06": 0.29, "DD-PBE0": -0.21, "HISS": -0.11, "HSE06, relaxed": 0.26}}, "notes": ["At charge +1, this is the form into which it settled while its hops were searched, 0.24 eV under the first search's lowest in r²SCAN. ", "At charge +1, the film doesn't go back once the defect is undone, but in r²SCAN stays 0.42 eV over where it began.", "At charge −1, in r²SCAN, the highest filled level lies over the conduction edge or within 0.3 eV of it, so in a larger cell the band may take its electrons.", "In r²SCAN, HSE06, DD-PBE0, HISS and relaxed HSE06 it's a shallow donor here, unless the ion can leave its site behind, and this form at −1 is at most metastable."], "note_on_the_runs": "A run of rough relaxations has up to four, with the time of all and the steps of the longest.", "run_times": ["rough r²SCAN relaxations of a search, in our DFT code, 31 runs (180 atoms): 123 to 1,497 s each on 4 vCPUs (AMD EPYC, AMD EPYC 9755, Intel Xeon).", "relaxations with a learned potential, and not DFT (180 atoms): 7 s on one shared H100.", "r²SCAN relaxation and single point, in our DFT code, 5 runs (180 atoms): 204 to 633 s each on 8 vCPUs (AMD EPYC, AMD EPYC 9755, Intel Xeon).", "single points in HSE06, DD-PBE0, HISS, with the search for lower states, in our DFT code, 4 runs (180 atoms): 42 to 66 s each on one H100.", "HSE06 relaxation and single point, in our DFT code, 4 runs (180 atoms): 23 to 31 s each on one H100.", "r²SCAN force constants by finite differences, in our DFT code, 4 runs (180 atoms): 308 to 689 s each on 8 vCPUs (AMD EPYC, AMD EPYC 9755, Intel Xeon).", "the molecule Cl₂ in each method, with its modes, in our DFT code (2 atoms): 158 s on 8 vCPUs (AMD EPYC).", "the molecule O₂ in each method, in our DFT code (2 atoms): 52 s on one H200.", "single points in r²SCAN, HSE06, DD-PBE0, HISS, with the search for lower states, in our DFT code (180 atoms): 142 s on one H100.", "single points in HSE06, with the search for lower states, in our DFT code (180 atoms): 39 s on one H100."]}